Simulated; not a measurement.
{"formula": "HfPoSe4", "space_group": "P2/m", "property": "electric field gradients and quadrupole couplings", "method": {"name": "r²SCAN+rVV10", "program": "dft", "known_error": "In our tests on 74 crystals, 83 quadrupole couplings of various elements lay typically 10% from the measured ones, and within 25% four times in five, though small ones can be far off."}, "notes": ["The gradients are for atoms at rest. Vzz is the tensor's principal value of largest size. A coupling is the size of eQVzz/h, for the isotope's tabulated quadrupole moment Q (Stone, IAEA, INDC(NDS)-0833, 2021). A site's number counts its element's sites in the structure's order.", "Spin–orbit coupling is left out, which can move the gradients at and beside Hf and Po. In our tests it moved some heavy elements' by next to nothing, and Bi's in Bi₂Se₃ by over half.", "We haven't compared a gradient at Po with measurement, so the known error doesn't cover it.", "The remaining notes are on the crystal's structure and ground state.", "Nearly all the compounds of Po from which the hull is built are copies of like elements' compounds, so a missing competing phase is likelier than usual.", "Without spin–orbit coupling, the gap in r²SCAN+rVV10 of a compound of Pb, Bi or Po can be far wider than the real one, as it is in PbTe and Bi₂Te₃.", "With spin–orbit coupling a gap in r²SCAN+rVV10 is usually too narrow, so it needn't be nearer the real one than the gap without."], "values": {"sites": {"Hf": {"Vzz_1e21_V_per_m2": -3.88, "asymmetry": 0.04, "Vzz_axis": "at 13° to its shortest bond (to Se)", "isotope": "177Hf", "quadrupole_coupling_size_MHz": 316, "highest_NQR_line_MHz": 67.8}, "Po": {"Vzz_1e21_V_per_m2": 17.6, "asymmetry": 0.14}, "Se1": {"Vzz_1e21_V_per_m2": -21.5, "asymmetry": 0.24}, "Se2": {"Vzz_1e21_V_per_m2": 20.0, "asymmetry": 0.21}}}, "structure": {"cell": {"a": 6.201, "b": 3.884, "c": 6.878, "beta": 90.76}, "sites": [["Hf", "1a", 0, 0, 0], ["Po", "1f", 0, 0.5, 0.5], ["Se", "2m", 0.2621, 0, 0.3141], ["Se", "2n", 0.2506, 0.5, 0.8501]], "relaxed_in": "r²SCAN+rVV10", "starting_structure": "a guess, made by putting other elements into another crystal's structure, with its cell estimated from like compounds, by learned potentials and a fit to DFT's volumes"}, "ground_state": {"method": "r²SCAN+rVV10", "program": "dft", "energy_above_hull_meV_per_atom": 0, "magnetic_order": "none"}, "run_times": {"this_property": ["r²SCAN+rVV10 single point with electric field gradients (6 atoms, 216 k-points): 36 s on 4 vCPUs (Intel Xeon)."]}}